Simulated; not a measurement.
{"formula": "Sr12InGa6", "space_group": "Im-3", "property": "a calculation that gave no result", "of": {"calculation": "magnetocrystalline anisotropy", "settings": {"functional": "r2SCAN", "self-consistent": false}}, "method": {"name": "magnetocrystalline anisotropy, for the crystal as relaxed in r²SCAN", "program": "dft"}, "caution": "The crystal's structure or ground state is in some doubt; see the notes after the results.", "structure": {"cell": {"a": 11.223}, "sites": [["Sr", "24g", 0, 0.1854, 0.2961], ["In", "2a", 0, 0, 0], ["Ga", "12e", 0.1111, 0, 0.5]], "relaxed_in": "r²SCAN", "starting_structure": "a calculated one from the Alexandria database"}, "ground_state": {"method": "r²SCAN", "program": "dft", "energy_above_hull_meV_per_atom": 78, "magnetic_order": "ferromagnetic"}, "notes_on_the_results": {"notes": ["No orbital moments are given, since the spins' response to spin–orbit coupling could not be solved. By its cubic symmetry the crystal has no anisotropy of second order.", "The remaining notes are on the crystal's structure and ground state.", "DFT often gives a metal weak moments that the real one lacks, so this one's may not be real."]}, "run_times": {"this_calculation": ["r²SCAN single point with force-theorem magnetic anisotropy, stopped by an error (19 atoms, 4×4×4 k-mesh, spin-polarised): 1.9 min on 16 vCPUs (Intel Xeon)."]}}